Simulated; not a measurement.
{"series": "Scattering at Ir(111), with about 8 annealed adsorbed atoms on each nm²", "what_changes": "the element", "about": "These values are gathered from the members' own records, and the series may have further members that aren't given here. A pair of members is compared in the methods that have both. The methods disagree on it if two put it in opposite orders, each by more than any stated margin, and it's otherwise too close to tell if one is within that margin. Signs are counted likewise. A percentage is null where the mean size is within the margin. Agreement between methods doesn't show that they're right.", "quantities": [{"quantity": "drift_lost", "methods_and_checks": ["Plane-wave PAW DFT in the DFT code gave the probabilities with which the face reflects each Bloch state at the Fermi level of a half-infinite crystal into each other one. Boltzmann's equation then gave what that costs a current along the face, with the crystal's own band velocities and one mean free path for all states. Nothing is fitted. Structures were relaxed in r²SCAN (with rVV10 under a sheet), in cells about 1 nm wide, but for steps and ordered layers. A learned potential first relaxed any defects and roughness, and annealed or melted any cover that was laid at random, which may have ordered. All methods share those structures. Faces and their endings were chosen by their geometry, and not by their energies. drift_lost is 0 for a face that keeps every electron's velocity along it, and 1 for a diffuse one, and it passes 1 where electrons are turned back. One minus it is the specularity that gives a thick film the same resistivity under Fuchs' boundary condition on this crystal's own Fermi surface. That isn't the one that the free-electron formula would fit, nor the share that keeps its wavevector. The added resistivity times the thickness is for one such face on a film that is much thicker than the mean free path, and doesn't depend on that path. Both are means over the current's directions in the face, unless one is named. A point defect's cross-section is the rise in drift_lost over the flat bare face's, times the area for each defect. The atoms are frozen. Left out are roughness on scales beyond the cell, any conduction by surface states or by a covering layer itself, collisions while an electron lingers at the face, and a thin film's own quantised bands. This method missed its lab check. The main method differed from 14 measured rises in resistivity of thin single-crystal films, of 6 elemental metals, by a factor of 1.8 on average (all too low), with a guessed roughness or cover and the other face diffuse. In the one magnet it was over fourfold too low. It differed from 12 measured effects of covering or roughening a face by a factor of 2.0 on average, and on differences between one metal's covers did hardly better than predicting none. Nearly all of those measurements are from one laboratory. No compound has a firm check. Earlier calculations of scattering at faces missed too. For adsorbates in eight small cells, a cutoff of 570 eV, a thicker slab and a denser self-consistent mesh each moved drift_lost by at most 1.5%, four times the summed k-points by at most 3% (but one bare face's by 7%), and a deeper and finer relaxation by at most 6%. Cells 1.5 times as wide moved it by at most 3% for four rough faces and by +13% for an oxidised one, and raised four lone adsorbates' cross-sections by 0 to 23%. A smearing of 0.2 eV can itself change a face's reflections. Quantum wave packets, in tight-binding models fitted to DFT, were run on wide unrelaxed films 4 to 10 nm thick, with a lifetime of 15 fs. Their rise over the bulk's resistivity was the following multiple of this model's for the same finite film: 1.07 to 1.4 for rough Cu(111) and Cu(100), 1.4 to 1.6 for rough Rh(111), 1.6 to 2.4 for rough Mo(100), 0.8 to 0.9 for flat Cu(111), 1.2 to 1.3 for flat Rh(111), and 1.6 to 1.9 for flat Mo(100). On flat Cu(100) they gave a rise of 2 to 4%, where this model gives under 0.5%."], "members": [{"member": "flat and bare", "r²SCAN": 0.506, "PBEsol": 0.536, "LAK": 0.478, "PBEsol+SOC": 0.495}, {"member": "about 8 C atoms on each nm², laid at random and annealed", "r²SCAN": 0.819, "PBEsol": 0.831, "LAK": 0.817, "PBEsol+SOC": 0.847}, {"member": "about 8 F atoms on each nm², laid at random and annealed", "r²SCAN": 0.818, "PBEsol": 0.825, "LAK": 0.818, "PBEsol+SOC": 0.804}, {"member": "about 8 H atoms on each nm², laid at random and annealed", "r²SCAN": 0.79, "PBEsol": 0.787, "LAK": 0.799, "PBEsol+SOC": 0.782}, {"member": "about 8 N atoms on each nm², laid at random and annealed", "r²SCAN": 0.839, "PBEsol": 0.846, "LAK": 0.842, "PBEsol+SOC": 0.855}, {"member": "about 8 O atoms on each nm², laid at random and annealed", "r²SCAN": 0.93, "PBEsol": 0.933, "LAK": 0.936, "PBEsol+SOC": 0.925}], "agreement": {"margin": 0.02, "all methods": {"on_each_member's_sign": {"agree": 6, "disagree": 0}, "on_each_pair's_order": {"agree": 11, "disagree": 0, "too_close_to_tell": 4}}, "PBEsol against r²SCAN": {"on_each_member's_sign": {"agree": 6, "disagree": 0}, "on_each_pair's_order": {"agree": 13, "disagree": 0, "too_close_to_tell": 2}, "mean_difference": 0.00933, "mean_absolute_difference_as_percent_of_the_mean_size": 1.3, "mean_absolute_difference_in_changes_between_members_as_percent_of_their_mean_size": 8.5}, "LAK against r²SCAN": {"on_each_member's_sign": {"agree": 6, "disagree": 0}, "on_each_pair's_order": {"agree": 11, "disagree": 0, "too_close_to_tell": 4}, "mean_difference": -0.002, "mean_absolute_difference_as_percent_of_the_mean_size": 1.0, "mean_absolute_difference_in_changes_between_members_as_percent_of_their_mean_size": 9.3}, "PBEsol+SOC against r²SCAN": {"on_each_member's_sign": {"agree": 6, "disagree": 0}, "on_each_pair's_order": {"agree": 13, "disagree": 0, "too_close_to_tell": 2}, "mean_difference": 0.001, "mean_absolute_difference_as_percent_of_the_mean_size": 1.7, "mean_absolute_difference_in_changes_between_members_as_percent_of_their_mean_size": 13.0}}}]}